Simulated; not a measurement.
{"formula": "La2Ti2O7", "space_group": "P2_1", "property": "point defect", "of": {"defect": "O vacancy", "site": ["O", "2a", 0.4033, 0.7633, 0.0611]}, "method": {"name": "HSE06 supercell at one k-point, with the atoms relaxed from where r²SCAN left them after a search in PBEsol, and corrected for its size, with r²SCAN's changes of energy in a larger supercell of 176 atoms", "program": "VASP 6.6.1, with our DFT code for the band gap and the permittivities, and pydefect 0.10.1 for the correction", "known_error": "Seven anion vacancies' levels were 0.5 eV from measured ones on average; those tests had no larger supercell and no relaxation in the hybrid."}, "notes": ["An element's sites are numbered in the order in which the structure lists them.", "In such a compound of Ti, HSE06's gap may be too wide as well as too narrow, and the levels' depths err with it.", "The remaining notes are on the crystal's structure and ground state.", "In a wide-gap oxide of Ti, V, Nb, Ta, Mo or W, the gap in r²SCAN is typically 0 to 15% below the measured edge of absorption, by our tests."], "caution": "Some of these results are doubtful; see the notes after them.", "values": {"host_band_gap_eV": 4.56, "stable_charges": [2, 1, 0], "further_charges_may_be_stable": true, "transition_levels": [{"charges": "+2/+1", "above_valence_band_eV": 3.67, "below_conduction_band_eV": 0.9}, {"charges": "+1/0", "above_valence_band_eV": 4.32, "below_conduction_band_eV": 0.24}], "capture_of_a_carrier": {"charge_before": 1, "captures": "hole", "zero_phonon_line_eV": 3.67, "relaxation_energy_eV": 1.1, "mean_phonon_energy_meV": 68, "huang_rhys_factor": 16.0, "classical_barrier_to_nonradiative_capture_eV": 1.5, "emission_peak_if_radiative_eV": 2.57, "emission_width_at_300_K_eV": 0.69}}, "structure": {"cell": {"a": 7.784, "b": 5.564, "c": 13.078, "beta": 98.57}, "sites": [["La", "2a", 0.1474, 0, 0.0819], ["La", "2a", 0.2267, 0.5906, 0.4026], ["La", "2a", 0.2792, 0.0963, 0.6148], ["La", "2a", 0.3505, 0.5429, 0.8894], ["Ti", "2a", 0.0318, 0.5845, 0.6193], ["Ti", "2a", 0.0775, 0.0533, 0.8225], ["Ti", "2a", 0.4168, 0.5491, 0.1741], ["Ti", "2a", 0.4726, 0.0858, 0.379], ["O", "2a", 0.0334, 0.3308, 0.5178], ["O", "2a", 0.0297, 0.8959, 0.686], ["O", "2a", 0.0864, 0.7929, 0.9076], ["O", "2a", 0.1033, 0.3861, 0.7266], ["O", "2a", 0.1216, 0.2734, 0.9303], ["O", "2a", 0.1741, 0.6319, 0.1952], ["O", "2a", 0.2233, 0.0508, 0.3924], ["O", "2a", 0.2733, 0.6612, 0.5932], ["O", "2a", 0.3274, 0.0217, 0.8084], ["O", "2a", 0.3834, 0.2782, 0.1028], ["O", "2a", 0.4033, 0.7633, 0.0611], ["O", "2a", 0.4381, 0.4001, 0.3154], ["O", "2a", 0.476, 0.3302, 0.5197], ["O", "2a", 0.4897, 0.8919, 0.2704]], "relaxed_in": "r²SCAN", "starting_structure": "a measured one from the Crystallography Open Database"}, "ground_state": {"method": "r²SCAN", "program": "our DFT code", "energy_above_hull_meV_per_atom": 0, "magnetic_order": "none"}, "notes_on_the_results": {"notes": ["Charges from +2 to 0 were calculated, in a supercell of 88 atoms whose images lie 9.6 Å apart. There, at one mean-value k-point, away from Γ, VASP relaxed 16 defect structures with PBEsol, and then, with r²SCAN, the best at each charge that the defect held. A relaxation stops, often at its first step in the second functional, once it is predicted to gain under 4 meV more in the first or 8 meV in the second, and that gain is counted. One that runs out of steps may have up to 50 meV left. The size correction (after Kumagai and Oba) uses a static permittivity of 39 to 93 by axis. Each of three sites of O had its own search through the charges. The numbers here are for the site O11, on which the defect costs least in r²SCAN, to within 0.1 eV, in mid-gap. Of the 14 sites that O has, only three were calculated.", "VASP then relaxed the perfect cell and three of the defect's structures in HSE06, on the same lattice. The perfect cell's atoms moved by up to 0.03 Å, which gained 0.09 eV, and the defect's structures were given the same moves beforehand. The valence-band top is the perfect cell's highest level, moved by r²SCAN's step from its k-point to the true top. The gap of 4.56 eV is HSE06's by our DFT code on r²SCAN's structure, plus the 0.08 eV by which relaxing widened it at the cell's k-point.", "With r²SCAN, VASP also relaxed the states that are stable or nearly so in a larger supercell, of 176 atoms whose images lie 13.6 Å apart, and corrected them likewise. That changed their energies by +0.04 eV at +2, +0.03 eV at +1 and −0.01 eV at 0. HSE06 wasn't run in that cell, and its energies at those charges are given the same changes.", "As the Fermi level rises through the gap, the defect's charge goes from +2 to +1, then 0. (+2/+1) lies 3.67 eV above the valence-band top and 0.90 eV below the conduction-band bottom. (+1/0) lies 4.32 eV above the valence-band top and 0.24 eV below the conduction-band bottom. No negative state was found to be stable in the gap.", "Counting from the valence-band top, the study from r²SCAN's energies, in HSE06's gap of 4.48 eV on r²SCAN's structure, has (+2/+1) at 3.83 eV; (+1/0) at 4.02 eV. That study's energy at a charge of +1 isn't plain r²SCAN's, whose self-interaction tends to spread a carrier. The trapped electron's energy is taken from its orbital, as calculated in the same structure without that carrier.", "At a charge of +2, its nearest Ti (at first 1.88 Å away) moves about 0.2 Å outwards. At a charge of +1, with one unpaired electron and 71% of the atoms' spin on one Ti, its nearest Ti (at first 1.88 Å away) moves about 0.1 Å outwards. At a charge of 0, its nearest Ti (at first 1.88 Å away) moves by under 0.05 Å on average.", "The defect's own relaxation in HSE06 gained 0.04 eV at +2, 0.03 eV at +1 and 0.09 eV at 0. With self-interaction taken out, the study in r²SCAN traps an electron 0.65 eV from the conduction-band bottom, at a charge of +1. Methods can differ by half an eV or more on such a carrier, even on one structure.", "At a charge of +1 the defect can capture a hole from the valence-band top, which frees 3.67 eV. The atoms then move, by 3.6 amu^½ Å in mass-weighted distance, and give 1.10 eV to phonons, so the emission peaks at 2.57 eV. Of that relaxation, 0.31 eV is the correction for the cell's size, mostly for the ions' polarisation beyond it. The motion and its forces are only those within the cell. By the forces that set off that motion, the phonons' mean energy is 68 meV, and so the Huang–Rhys factor is 16. That makes the band 0.65 eV wide at half its height in the cold, and 0.69 eV at 300 K. The two states' parabolas cross 1.5 eV up, which is the classical barrier to capture without light. Any error in HSE06's gap passes into these energies. Stiff modes rule the phonons' mean energy, so the Huang–Rhys factor is a lower bound. In our one test, HSE06 put the emission of C in GaN 0.6 eV too low.", "No run was made at a negative charge, since the search stops where PBEsol shows no level of the defect's own for more electrons, so such a state isn't ruled out.", "The levels on the other sites are only for information, and are from r²SCAN's energies in the first supercell, counted from HSE06's valence-band top. On O8 it costs 0.26 eV more in mid-gap, and has (+2/+1) at 3.41 eV; (+1/0) at 3.79 eV. On O7 it costs 0.47 eV more in mid-gap, and has (+2/+1) at 3.52 eV; (+1/0) at 3.70 eV. Another site is within 0.1 eV of the cheapest somewhere in the gap, and its deepest level may differ from the reported site's by over 0.25 eV, so the real crystal may have both sites' levels."]}, "run_times": {"this_property": ["Our DFT code, r²SCAN single point (44 atoms, 18 k-points): 28 s on 4 vCPUs (Intel Xeon 6975P-C).", "Our DFT code, HSE06 single point with band energies (44 atoms, 12 k-points, bands at 7 k-points): 14 min on 16 vCPUs (AMD EPYC).", "Our DFT code, r²SCAN single point with band energies (44 atoms, 36 k-points, bands at 4 k-points): 53 s on 4 vCPUs (AMD EPYC 9R45).", "Our DFT code, r²SCAN DFPT Γ-point phonons, permittivity and Born charges with their ground state (44 atoms, 18 k-points, further k-points of its own for the field's response): 3.8 min on 16 vCPUs (AMD EPYC).", "Our DFT code, r²SCAN DFPT Γ-point phonons with their ground state (44 atoms, 72 k-points): 27 min on 16 vCPUs (AMD EPYC).", "pydefect, finite-size charge corrections, 25 runs: 2 to 7 s each on 4 vCPUs, summing to 71 s.", "Its runs, timed or not, include those on the perfect crystal, and the semilocal search for the defect's structures."]}}